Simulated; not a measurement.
{"formula": "C12H8Hg2I4N6", "space_group": "P-1", "property": "band gap under pressure", "method": {"name": "r²SCAN+rVV10, from cells of slightly less and more volume with the shape and atoms relaxed, at 0 K", "program": "dft", "known_error": "In our tests of r²SCAN on nine mostly stiff crystals without moments, the gap's dE/d ln V was on average 1.0 eV from the measured one and its dE/dP 7 meV per GPa, though a soft crystal's error per GPa can be many times that."}, "notes": ["Its molecules, chains or layers are only weakly bound to one another, so the modulus, and any slope per GPa, is rough.", "The slopes leave out spin–orbit coupling, which can change them.", "The remaining notes are on the crystal's structure and ground state.", "Without spin–orbit coupling, a narrow gap in r²SCAN+rVV10 of a compound of Sb, Te, Hg or Tl can be too wide as well as too narrow.", "With spin–orbit coupling a gap in r²SCAN+rVV10 is usually too narrow, so it needn't be nearer the real one than the gap without."], "caution": "Some of these results are doubtful; see the notes after them.", "structure": {"cell": {"a": 7.11, "b": 7.937, "c": 9.643, "alpha": 84.15, "beta": 77.32, "gamma": 67.41}, "sites": [["Hg", "2i", 0.2485, 0.0742, 0.1573], ["C", "2i", 0.0753, 0.6727, 0.2884], ["C", "2i", 0.1194, 0.5097, 0.2236], ["C", "2i", 0.1475, 0.6668, 0.412], ["C", "2i", 0.2608, 0.4987, 0.467], ["C", "2i", 0.2941, 0.3422, 0.3963], ["C", "2i", 0.4039, 0.1599, 0.4523], ["N", "2i", 0.2248, 0.348, 0.2766], ["N", "2i", 0.3614, 0.0205, 0.4183], ["N", "2i", 0.4595, 0.857, 0.466], ["H", "2i", -0.0133, 0.8006, 0.2411], ["H", "2i", 0.0677, 0.5091, 0.1259], ["H", "2i", 0.1167, 0.7907, 0.466], ["H", "2i", 0.3183, 0.4877, 0.564], ["I", "2i", 0.1678, 0.8016, 0.8265], ["I", "2i", 0.4248, 0.253, 0.8876]], "relaxed_in": "r²SCAN+rVV10", "starting_structure": "a measured one from the Crystallography Open Database"}, "values": {"gap_slope_with_pressure_meV_per_GPa": -70.0, "gap_slope_with_log_volume_eV": 0.79, "least_direct_gap_slope_with_log_volume_eV": 0.86, "hydrostatic_bulk_modulus_GPa": 11.2}, "ground_state": {"method": "r²SCAN+rVV10", "program": "dft", "energy_above_hull_meV_per_atom": 293, "band_gap_eV": 1.2, "band_gap_with_spin_orbit_eV": 1.07, "magnetic_order": "none"}, "notes_on_the_results": {"notes": ["With 2% less and more volume (steps of 0.02 in ln V), and the shape and atoms relaxed, the pressure changes by +0.24 and −0.21 GPa, which is a bulk modulus of 11.2 GPa. Each 1% of volume changes a by 0.29%, b by 0.47% and c by 0.37%, and the angles too.", "The r²SCAN+rVV10 gap changes by −15 meV when squeezed and by +17 meV when stretched, so dE/d ln V is 0.79 eV and dE/dP is −70.0 meV per GPa.", "The least direct gap changes by −16 meV when squeezed and by +18 meV when stretched, so its dE/d ln V is 0.86 eV and its dE/dP is −76.3 meV per GPa.", "A slope of under 1 eV in the volume is within the method's error, so even its sign is unsure.", "The remaining notes are on the crystal's structure and ground state.", "Its volume ends 5% smaller than in the measured structure from which it began. The calculation leaves out thermal and zero-point expansion."]}, "run_times": {"this_property": ["r²SCAN+rVV10 relaxation in a fixed cell, 11 runs (32 atoms, 90 k-points): from 27 s (1 step) to 96 s (9 steps) on 16 vCPUs (AMD EPYC), summing to 11 min.", "r²SCAN+rVV10 single point with band energies, 3 runs (32 atoms, 24 k-points, bands at 54 k-points): 14 to 16 s each on 16 vCPUs (AMD EPYC), summing to 45 s.", "Together these used 3.0 vCPU-hours."]}}